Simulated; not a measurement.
{"formula": "Pd5TlTe", "space_group": "P4/mmm", "property": "plasma frequency and Fermi velocity", "method": {"name": "r²SCAN", "program": "The DFT code and BoltzTraP2 26.3.1", "known_error": "In our tests on 28 metals, its plasma frequencies missed the measured ones by 13% in the median and were mostly too high, most of all in the magnets Fe and FeSn, at 1.7 and 2.6 times the measured."}, "notes": ["BoltzTraP2 interpolated the bands from 390 irreducible k-points. The sums over the Fermi surface are at 300 K, without spin–orbit coupling. The plasma frequency is Drude's, unscreened. All electrons are taken to have one mean free path λ, which isn't calculated. Correlations that make electrons heavier are left out."], "values": {"plasma_frequency_eV": 3.54, "rms_fermi_velocity_1e5_m_per_s": 4.65, "resistivity_times_mean_free_path_1e-16_ohm_m2": 20.2, "lowest_plasma_frequency_eV": 3.46, "highest_plasma_frequency_eV": 3.69, "resistivity_times_mean_free_path_along_best_axis_1e-16_ohm_m2": 20.1, "resistivity_times_mean_free_path_along_worst_axis_1e-16_ohm_m2": 20.2}, "structure": {"cell": {"a": 4.118, "c": 7.378}, "sites": [["Pd", "1a", 0, 0, 0], ["Pd", "4i", 0, 0.5, 0.2705], ["Tl", "1c", 0.5, 0.5, 0], ["Te", "1b", 0, 0, 0.5]], "relaxed_in": "r²SCAN", "starting_structure": "a calculated one from the Alexandria database"}, "ground_state": {"method": "r²SCAN", "program": "dft", "energy_above_hull_meV_per_atom": 0, "magnetic_order": "none"}, "notes_on_the_results": {"notes": ["The plasma frequency is 3.46 eV in the ab plane and 3.69 along c, with a root mean square of 3.54. On their own k-mesh, these sums have 0.40 states per eV and atom at the Fermi level.", "The resistivity times λ is 20.1 × 10⁻¹⁶ Ω m² in the ab plane and 20.2 along c, with a harmonic mean of 20.2."]}, "run_times": {"this_property": ["r²SCAN single point with band energies, 2 runs (7 atoms, 384 k-points): 14 s (bands at 72 k-points) and 21 s (bands at 160 k-points) on 4 vCPUs (Intel Xeon).", "r²SCAN single point with band energies, 3 runs (7 atoms, 384 k-points): from 15 s to 40 s (both of those: bands at 320 k-points) on 16 vCPUs (Intel Xeon), summing to 71 s.", "BoltzTraP2, band interpolation and Boltzmann transport, 3 runs (7 atoms, 5 bands): from 5 s (72 irreducible k-points) to 7 s (390 irreducible k-points) on 4 vCPUs (AMD EPYC), summing to 19 s.", "Together these used 23 vCPU-minutes."]}}